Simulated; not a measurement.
{"formula": "GaP", "space_group": "F-43m", "property": "relaxed structure and ground state", "method": {"name": "vdW-DF-cx", "program": "VASP 6.6.1", "in_general": "The crystal is relaxed with density functional theory in VASP, a plane-wave PAW code, using vdW-DF-cx, a nonlocal van der Waals functional, with spin. DFT starts from a learned potential's guess (PET-MAD or PET-OMat) where that lies near the starting structure, and from the starting structure too where the guess goes far. A few collinear magnetic orders are tried wherever a moment survives, and the relaxation keeps the starting symmetry unless such an order lowers it. All this is at 0 K, for perfectly ordered crystals, without zero-point energy, spin–orbit coupling or a Hubbard U. VASP gives the energies, forces and stresses, and our own optimiser moves the atoms and the cell, with the stress corrected for the finite cutoff."}, "structure": {"cell": {"a": 5.457}, "sites": [["Ga", "4a", 0, 0, 0], ["P", "4c", 0.25, 0.25, 0.25]], "relaxed_in": "vdW-DF-cx", "starting_structure": "a measured one from the Crystallography Open Database", "before_relaxation": {"space_group": "F-43m", "cell": {"a": 5.45}, "sites": [["Ga", "4a", 0, 0, 0], ["P", "4c", 0.25, 0.25, 0.25]]}}, "values": {"volume_Å3_per_atom": 20.31, "density_g_per_cm3": 4.12, "formation_energy_eV_per_atom": -0.397, "band_gap_eV": 1.53, "least_direct_gap_eV": 1.75, "magnetic_order": "none"}, "measured": ["Measured at an unlisted temperature: a = 5.450 Å (Wyckoff, Crystal Structures, volume 1, 1963; COD 9008846). The relaxed volume is 0.4% larger."], "notes_on_the_results": {"notes": ["Relaxed GaP: space group F-43m, 2 atoms in the primitive cell, 20.31 Å³ per atom, 4.12 g/cm³", "Neighbours: Ga has 4 P at 2.36 Å [GaP₄ tetrahedron]. P has 4 Ga at 2.36 Å. The shortest Ga–Ga distance is 3.86 Å.", "Formation energy: −0.397 eV per atom, from α-Ga (space group Cmce) and black P (space group Cmce; measured enthalpies start from red P or else from white P, which lies higher).", "Magnetism: no moments survive from a start with parallel spins.", "Band gap (vdW-DF-cx): 1.53 eV, indirect, from Γ to a point near k = (0.85, 0, 0). The least direct gap is 1.75 eV, at Γ. Here k is in the reciprocal axes of the conventional cell."]}, "run_times": {"this_calculation": ["VASP, vdW-DF-cx single point, 2 runs (2 atoms): 8 s (5×5×5 k-mesh, spin-polarised, light settings) and 10 s (8×8×8 k-mesh) on 16 vCPUs (AMD EPYC).", "The learned potential PET-OMat, finite-difference Hessian to precondition DFT's relaxation (2 atoms): 10 s on 4 vCPUs (AMD EPYC).", "VASP, vdW-DF-cx relaxation (2 atoms, 5×5×5 k-mesh, 3 steps): 20 s on 16 vCPUs (Intel Xeon).", "VASP, vdW-DF-cx single point with band energies (2 atoms, 6×6×6 k-mesh, bands at 83 k-points): 16 s on 16 vCPUs (AMD EPYC).", "Together these used 15 vCPU-minutes."]}}